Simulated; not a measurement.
{"formula": "VFe4Pd5", "space_group": "P4/mmm", "property": "orbital make-up of the electronic states", "method": {"name": "r²SCAN, with Löwdin's projections of the states", "program": "our DFT code", "known_error": "In our tests on 61 crystals, our DFT code and VASP agreed within 0.05 eV on a centre and 1 point on a share nine times in ten, but another choice of orbitals often changes a share by 10 to 60% of itself, and typically moves a centre by 0.1 eV, or by 0.3 for an early metal's d and 0.7 for a metal's p."}, "notes": ["Our DFT code projects the states on free atoms' orbitals, made orthogonal by Löwdin's method, and our own script averages over energy, so counts and shares are approximate.", "A shell's centre is the mean energy of the middle 80% of its filled states, over all its element's atoms, and its marks are the means around their 10% and 90% points. Its count includes its share of the bonds, so a formally empty shell has one too.", "Energies are from the Fermi level, and states are counted down to −12 eV, or −17 for V 3d. A shell may have gaps between its marks, so its centre is a mean and needn't be a level. Weight in a distant band can pull a mark far out, and the centre too.", "Densities of states are of both spins, and are converged to about 5%, except beside narrow peaks and in dips. Those at the Fermi level are averaged over about 0.1 eV, so beside a steep edge they take in its tail.", "The rest of the states lies in shells that aren't named, such as most elements' outer s, or in no orbital, as between the atoms. Most metals' empty p shells aren't projected on, so their neighbours' counts and shares take in part of that weight.", "The remaining notes are on the crystal's structure and ground state.", "r²SCAN puts the magnetic metals Cr, Fe and Co too low in energy beside many of their compounds, so one that has been made can seem unstable, most of all where that element is among its competing phases.", "r²SCAN can give a metal moments that are too large, or that the real one lacks, and can choose the wrong order."], "caution": "The crystal's structure or ground state is in some doubt; see the notes after the results.", "values": {"filled_shells": {"V 3d": {"electrons_per_atom": 3.8, "centre_eV": -1.68, "lower_mark_eV": -4.7, "upper_mark_eV": -0.2}, "Fe 3d": {"electrons_per_atom": 6.5, "centre_eV": -3.2, "lower_mark_eV": -5.3, "upper_mark_eV": -0.7}, "Pd 4d": {"electrons_per_atom": 9.3, "centre_eV": -3.62, "lower_mark_eV": -5.5, "upper_mark_eV": -1.7}}, "states_at_the_fermi_level_per_eV_per_atom": 0.7, "mean_states_per_eV_per_atom_in_ranges_from_the_fermi_level": {"−1.5 to 0 eV": 0.83, "−0.3 to 0 eV": 0.74, "0 to 0.3 eV": 0.66, "0 to 1.5 eV": 0.91}, "shares_at_the_fermi_level_percent": {"Fe 3d": 45, "V 3d": 22, "Pd 4d": 15, "the rest": 18}, "states_at_the_fermi_level_per_eV_per_atom_of_its_element": {"V 3d": 1.55, "Fe 3d": 0.79, "Pd 4d": 0.22}}, "structure": {"cell": {"a": 2.698, "c": 18.863}, "sites": [["V", "1a", 0, 0, 0], ["Fe", "2g", 0, 0, 0.2019], ["Fe", "2g", 0, 0, 0.4006], ["Pd", "1d", 0.5, 0.5, 0.5], ["Pd", "2h", 0.5, 0.5, 0.1003], ["Pd", "2h", 0.5, 0.5, 0.3012]], "relaxed_in": "r²SCAN", "starting_structure": "a calculated one from the Alexandria database"}, "ground_state": {"method": "r²SCAN", "program": "our DFT code", "energy_above_hull_meV_per_atom": 57, "magnetic_order": "antiferromagnetic", "kind_of_order_is_decided_in_this_method": false}, "notes_on_the_results": {"notes": ["Within 1.5 eV of the Fermi level the density of states, per eV and atom and averaged over about 0.1 eV, is highest (1.30) at +1.40 eV. Within 1.5 eV of the Fermi level it is lowest (0.63) at +0.30 eV.", "The remaining notes are on the crystal's structure and ground state.", "The magnetic order is undecided, since the lowest states are too close to rank with confidence."]}, "run_times": {"this_property": ["Our DFT code, r²SCAN single point with density of states (20 atoms, 507 k-points, 1,728-point k-mesh for the density of states, spin-polarised): 2.3 min on 16 vCPUs (Intel Xeon)."]}}